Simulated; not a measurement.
{"formula": "Hf2Nb2Ru", "space_group": "I4/mmm", "property": "Bader charges", "method": {"name": "r²SCAN, with Bader's analysis of the density", "program": "our DFT code", "known_error": "In our tests on over 100 crystals, our DFT code's and VASP's mean charges of an element differed by 0.01 e in the median, and by about 0.3 e at most, in perchlorates, where our DFT code's match a calculation with all the electrons."}, "notes": ["A Bader charge is not an oxidation state: in a salt it's usually smaller, and in an alloy it also counts how the atoms share the space.", "Our own script averages the atoms' charges, and gives any maximum of the density on a bond between two like atoms of a non-metal or metalloid to those atoms.", "Electrons between the atoms, as in an electride, count as an atom's unless the density has a maximum there.", "The values leave out spin–orbit coupling."], "values": {"mean_charges_e": {"Hf": 1.16, "Nb": -0.29, "Ru": -1.74}, "mean_basin_volumes_Å3": {"Hf": 15.1, "Nb": 19.2, "Ru": 22.5}}, "structure": {"cell": {"a": 3.295, "c": 16.795}, "sites": [["Hf", "4e", 0, 0, 0.4054], ["Nb", "4e", 0, 0, 0.2059], ["Ru", "2a", 0, 0, 0]], "relaxed_in": "r²SCAN", "starting_structure": "a calculated one from the Alexandria database"}, "ground_state": {"method": "r²SCAN", "program": "our DFT code", "energy_above_hull_meV_per_atom": 33, "magnetic_order": "none"}, "run_times": {"this_property": ["Our DFT code, r²SCAN single point with Bader charges (5 atoms, 1,125 k-points): 18 s on 4 vCPUs (Intel Xeon)."]}}